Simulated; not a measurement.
{"formula": "MnCoRuGe", "space_group": "F-43m", "property": "magnetic moments under pressure", "method": {"name": "r²SCAN, from cells of slightly less and more volume with the shape and atoms relaxed, at 0 K", "program": "dft", "known_error": "In our tests of r²SCAN on three strongly magnetic metals, the net moment's fall with pressure was within 12% of the measured one in two of them, but three times too small in YFe₂, and in 29 crystals whose d ln m/d ln V was 1 or more, another meta-GGA found no magnetic order in half, and typically differed by a factor of two in the rest."}, "notes": ["The remaining notes are on the crystal's structure and ground state.", "r²SCAN puts the magnetic metals Cr, Fe and Co too low in energy beside many of their compounds, so one that has been made can seem unstable, most of all where that element is among its competing phases.", "r²SCAN can give a metal moments that are too large, or that the real one lacks, and can choose the wrong order."], "caution": "The crystal's structure or ground state is in some doubt; see the notes after the results.", "structure": {"cell": {"a": 5.888}, "sites": [["Mn", "4a", 0, 0, 0], ["Co", "4c", 0.25, 0.25, 0.25], ["Ru", "4d", 0.75, 0.75, 0.75], ["Ge", "4b", 0.5, 0.5, 0.5]], "relaxed_in": "r²SCAN", "starting_structure": "a calculated one from the Open Quantum Materials Database"}, "values": {"log_moment_slope_with_log_volume": 0.79, "hydrostatic_bulk_modulus_GPa": 196}, "ground_state": {"method": "r²SCAN", "program": "dft", "energy_above_hull_meV_per_atom": 58, "magnetic_order": "antiferromagnetic", "kind_of_order_is_decided_in_this_method": false}, "notes_on_the_results": {"notes": ["With 2% less and more volume (steps of 0.02 in ln V), and the shape and atoms relaxed, in the same magnetic order, the pressure changes by +4.11 and −3.71 GPa, which is a bulk modulus of 196 GPa.", "The integral of the spin density's size, which is 1.37 μB per atom, changes by −1.59% when squeezed and by +1.58% when stretched, so d ln m/d ln V is 0.79.", "The remaining notes are on the crystal's structure and ground state.", "The magnetic order is undecided, since the lowest states are too close to rank with confidence.", "In its magnetic order, a distortion strains the crystal by up to 0.7% and shifts atoms by up to 0.04 Å, which is averaged out in the structure that is given."]}, "run_times": {"this_property": ["r²SCAN relaxation in a fixed cell, 5 runs (8 atoms, 864 k-points, spin-polarised): from 8 s (1 step) to 31 s (4 steps) on 16 vCPUs, summing to 96 s."]}}